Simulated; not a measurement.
{"formula": "RbHg2UCl6", "space_group": "P-3m1", "property": "orbital make-up of the electronic states", "method": {"name": "r²SCAN+rVV10, with Löwdin's projections of the states", "program": "our DFT code", "known_error": "In our tests on 61 crystals, our DFT code and VASP agreed within 0.05 eV on a centre and 1 point on a share nine times in ten, but another choice of orbitals often changes a share by 10 to 60% of itself, and typically moves a centre by 0.1 eV, or by 0.3 for an early metal's d and 0.7 for a metal's p."}, "notes": ["Our DFT code projects the states on free atoms' orbitals, made orthogonal by Löwdin's method, and our own script averages over energy, so counts and shares are approximate.", "A shell's centre is the mean energy of the middle 80% of its filled states, over all its element's atoms, and its marks are the means around their 10% and 90% points. Its count includes its share of the bonds, so a formally empty shell has one too.", "Energies are from the valence-band top, and states are counted down to −12 eV, or −17 for Rb 4p, Hg 5d, U 6d and Cl 3p. A shell may have gaps between its marks, so its centre is a mean and needn't be a level. Weight in a distant band can pull a mark far out, and the centre too.", "In reality the 5f states of U are much changed by spin–orbit coupling and by correlation, which are left out, so their figures are only a rough guide.", "The shares of the highest filled and the lowest empty state are means over any states that are degenerate with them. Those within 0.3 eV can differ, since a flatter band nearby can outweigh that state.", "The d shell of U is wide enough to take in part of the neighbours' states, so its weight in the filled states can be too high.", "These states are calculated without spin–orbit coupling, which would split Hg 5d and Rb 4p.", "The remaining notes are on the crystal's structure and ground state.", "A partly filled 5f shell has several states in r²SCAN, and a calculation can end in one that is up to 0.1 eV per atom above the lowest, with another gap and another ranking of the magnetic orders. In our tests against measurement, r²SCAN bound uranium's fluorides and chlorides too strongly, by 0.06 to 0.24 eV per atom, and most at its highest valences.", "The ground state's moments on uranium are the spins alone, without the orbital moments that spin–orbit coupling brings. The real moments on uranium, and their order, may be quite different, or they may vanish.", "r²SCAN puts the filled 5f levels of uranium too high and the empty ones too low, so the real gap may be much wider than r²SCAN's, as it was by 1.5 to 2 eV in our tests of three dioxides.", "With spin–orbit coupling a gap in r²SCAN+rVV10 is usually too narrow, so it needn't be nearer the real one than the gap without.", "r²SCAN+rVV10 can choose the wrong magnetic order, or give one to a crystal that really has none."], "caution": "Some of these results are doubtful; see the notes after them.", "structure": {"cell": {"a": 6.963, "c": 8.207}, "sites": [["Rb", "1a", 0, 0, 0], ["Hg", "2d", "1/3", "2/3", 0.0934], ["U", "1b", 0, 0, 0.5], ["Cl", "6i", 0.1681, 0.8319, 0.6838]], "relaxed_in": "r²SCAN+rVV10", "starting_structure": "a calculated one from the Alexandria database"}, "values": {"filled_shells": {"Rb 4p": {"electrons_per_atom": 6.0, "centre_eV": -9.65, "lower_mark_eV": -9.7, "upper_mark_eV": -9.6}, "Hg 5d": {"electrons_per_atom": 10.0, "centre_eV": -4.02, "lower_mark_eV": -4.1, "upper_mark_eV": -3.9}, "U 6d": {"electrons_per_atom": 2.5, "centre_eV": null, "lower_mark_eV": null, "upper_mark_eV": -2.6}, "U 5f": {"electrons_per_atom": 2.7, "centre_eV": -1.28, "lower_mark_eV": -2.4, "upper_mark_eV": 0.0}, "Cl 3p": {"electrons_per_atom": 5.3, "centre_eV": -2.29, "lower_mark_eV": -3.5, "upper_mark_eV": -1.3}}, "shares_within_0.3_eV_of_the_valence_band_top_percent": {"U 5f": 44, "Cl 3p": 4, "the rest": 52}, "shares_within_0.3_eV_of_the_conduction_band_bottom_percent": {"U 5f": 84, "Cl 3p": 14, "the rest": 2}, "shares_of_the_highest_filled_state_percent": {"U 5f": 91, "the rest": 8}, "shares_of_the_lowest_empty_state_percent": {"U 5f": 77, "Cl 3p": 20, "the rest": 3}}, "ground_state": {"method": "r²SCAN+rVV10", "program": "our DFT code", "energy_above_hull_meV_per_atom": 144, "magnetic_order": "antiferromagnetic", "kind_of_order_is_decided_in_this_method": false}, "notes_on_the_results": {"notes": ["Part of U 6d lies far down, among the s bands, which pull its lower mark down to −14.7 eV, and can pull its centre too, which comes out at −5.50 eV, so neither is given as a value.", "The highest energy at which Rb 4p holds most of the states is −9.58 eV, and the next band begins 5.40 eV above that.", "The rest of the states lies in shells that aren't named, such as most elements' outer s, or in no orbital, as between the atoms. At the valence-band top it is so large that the named shells are a poor description. Most metals' empty p shells aren't projected on, so their neighbours' counts and shares take in part of that weight.", "The remaining notes are on the crystal's structure and ground state.", "The crystal's strongest bonds, judged by their lengths, formed chains before its relaxation, and now form a three-dimensional network.", "The magnetic order is undecided, since the lowest states are too close to rank with confidence.", "The gap depends on the order: in r²SCAN+rVV10 and on the same k-points, another state, with a net moment of 1.0 μB per formula unit, has a gap that is 0.06 eV narrower."]}, "run_times": {"this_property": ["Our DFT code, r²SCAN+rVV10 single point with density of states (20 atoms, 36 k-points, 280-point k-mesh for the density of states, spin-polarised): 68 s on 16 vCPUs (Intel Xeon)."]}}